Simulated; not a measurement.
{"formula": "YbTe", "space_group": "Fm-3m", "property": "relaxed structure and ground state", "method": {"name": "HSEsol", "program": "our DFT code", "in_general": "The crystal is relaxed with density functional theory in our DFT code, a plane-wave PAW code, using HSEsol, a hybrid of PBEsol with a quarter of exact exchange at short range, with spin. DFT starts from a learned potential's guess (PET-MAD or PET-OMat) where that lies near the starting structure, and from the starting structure too where the guess goes far. A few collinear magnetic orders are tried wherever a moment survives, and the relaxation keeps the starting symmetry unless such an order lowers it. All this is at 0 K, for perfectly ordered crystals, without zero-point energy, spin–orbit coupling, a Hubbard U or long-range dispersion forces. Here r²SCAN relaxes each crystal first and searches its magnetic orders. HSEsol then relaxes it again on a coarser k-mesh, and its energy is corrected to the usual mesh by the change that r²SCAN shows between the two. In HSE06, where we tested it, that leaves an error of about 2 meV per atom in an insulator, and up to 20 in a metal. Where both functionals give a crystal no moments and a gap of over 0.15 eV, and r²SCAN shows that the coarser mesh displaces its structure, that is corrected in the same way.", "caveats": ["Spin–orbit coupling, which is left out, may narrow this gap. In our tests on 257 tellurides, pooled over methods from PBE and r²SCAN to hybrids and G₀W₀, it took 0.2 eV off the gap in the median, and up to 0.6.", "With divalent ytterbium a hybrid's gap can depend on the code. In HSE06, on the same structures of YbS, YbSe and YbTe, VASP's gap was narrower than that of our DFT code by 12 to 17%, which is about 0.1 eV. In those DFT code is probably nearer to HSE06's own result, since its all-electron and PAW gaps differed by 1% in YbSe, though no independent code has confirmed that. YbB₆ went the other way, with a small gap in VASP and none in our DFT code.", "HSEsol keeps HSE06's screening length, which HSE06's authors chose partly by its agreement with 13 solids' measured band gaps, and this crystal may have been among them."]}, "notes": ["Yb's 4f electrons are in the valence. Functionals often place such levels poorly, and we haven't tested HSEsol on them."], "values": {"volume_Å3_per_atom": 31.39, "density_g_per_cm3": 7.95, "formation_energy_eV_per_atom": -1.824, "band_gap_eV": 1.11, "least_direct_gap_eV": 1.53, "magnetic_order": "none"}, "structure": {"cell": {"a": 6.309}, "sites": [["Yb", "4a", 0, 0, 0], ["Te", "4b", 0.5, 0.5, 0.5]], "relaxed_in": "HSEsol", "starting_structure": "a measured one from the Crystallography Open Database", "before_relaxation": {"space_group": "Fm-3m", "cell": {"a": 6.366}, "sites": [["Yb", "4a", 0, 0, 0], ["Te", "4b", 0.5, 0.5, 0.5]]}}, "measured": ["Measured at an unlisted temperature: a = 6.366 Å (Colloques Internationaux du Centre National de la Recherche Scientifique 157, 397, 1967; COD 1540129). The relaxed volume is 2.7% smaller."], "notes_on_the_results": {"notes": ["Relaxed YbTe: space group Fm-3m, 2 atoms in the primitive cell, 31.39 Å³ per atom, 7.95 g/cm³", "Neighbours: Yb has 6 Te at 3.15 Å [YbTe₆ octahedron]. Te has 6 Yb at 3.15 Å.", "Formation energy: −1.824 eV per atom, from fcc Yb (space group Fm-3m) and trigonal Te (space group P3_121).", "Magnetism: no moments. No lower state with moments came from a search in r²SCAN.", "HSEsol began from r²SCAN's result, and ran on a coarser k-mesh. r²SCAN makes this crystal a metal, unlike HSEsol, so it can't correct the energy for that mesh, which may leave it off by up to about 20 meV per atom.", "r²SCAN had relaxed the crystal to 30.89 Å³ per atom.", "Band gap (HSEsol): 1.11 eV, indirect, from Γ to X. The least direct gap is 1.53 eV, at X. Spin–orbit coupling, which is left out, may narrow this gap. In our tests on 257 tellurides, pooled over methods from PBE and r²SCAN to hybrids and G₀W₀, it took 0.2 eV off the gap in the median, and up to 0.6. On this structure r²SCAN has no gap."]}, "run_times": {"this_calculation": ["Our DFT code, r²SCAN single point, 6 runs (2 atoms): from 2 s (9×9×9 k-mesh) to 9 s (15×15×15 k-mesh) on 4 vCPUs (Intel Xeon), summing to 31 s.", "Our DFT code, r²SCAN relaxation, 2 runs (2 atoms): 12 s (11×11×11 k-mesh, 6 steps) and 35 s (15×15×15 k-mesh, 2 steps) on 4 vCPUs (Intel Xeon).", "Our DFT code, HSEsol relaxation (2 atoms, 9×9×9 k-mesh, 4 steps): 4.7 min on 16 vCPUs (Intel Xeon).", "Our DFT code, r²SCAN single point with band energies (2 atoms, 9×9×9 k-mesh, bands at 132 k-points): 4 s on 4 vCPUs (Intel Xeon).", "Our DFT code, HSEsol single point with band energies (2 atoms, 6×6×6 k-mesh, bands at 1 k-point): 11 s on 16 vCPUs (Intel Xeon).", "Together these used 83 vCPU-minutes."]}}